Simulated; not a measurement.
{"formula": "Sb2(HPO3)3", "space_group": "P-1", "property": "Bader charges", "method": {"name": "r²SCAN, with Bader's analysis of the density", "program": "our DFT code", "known_error": "In our tests on over 100 crystals, our DFT code's and VASP's mean charges of an element differed by 0.01 e in the median, and by about 0.3 e at most, in perchlorates, where our DFT code's match a calculation with all the electrons."}, "notes": ["Sites are numbered by element in the order of the structure's list, and are given only where an element's atoms differ by 0.05 e or more.", "A Bader charge is not an oxidation state: in a salt it's usually smaller, and in an alloy it also counts how the atoms share the space.", "Our own script averages the atoms' charges, and gives any maximum of the density on a bond between two like atoms of a non-metal or metalloid to those atoms.", "The values leave out spin–orbit coupling.", "The remaining notes are on the crystal's structure and ground state.", "The gap in r²SCAN is typically 20 to 30% too narrow, by our tests."], "structure": {"cell": {"a": 7.391, "b": 8.386, "c": 9.212, "alpha": 66.65, "beta": 80.17, "gamma": 67.88}, "sites": [["Sb", "2i", 0.002, 0.4983, 0.2289], ["Sb", "2i", 0.319, 0.845, 0.9145], ["H", "2i", 0.1642, 0.0146, 0.2726], ["H", "2i", 0.4278, 0.1618, 0.5131], ["H", "2i", 0.494, 0.488, 0.3883], ["P", "2i", 0.2312, 0.2203, 0.5591], ["P", "2i", 0.2436, 0.1158, 0.1347], ["P", "2i", 0.4428, 0.5037, 0.7655], ["O", "2i", 0.1131, 0.2652, 0.4151], ["O", "2i", 0.1308, 0.3223, 0.0935], ["O", "2i", 0.1881, 0.0609, 0.6946], ["O", "2i", 0.1934, 0.393, 0.5945], ["O", "2i", 0.2186, 0.0664, -0.0015], ["O", "2i", 0.2163, 0.5902, 0.7634], ["O", "2i", 0.457, 0.061, 0.1762], ["O", "2i", 0.4775, 0.3772, 0.1935], ["O", "2i", 0.4901, 0.7, 0.1289]], "relaxed_in": "r²SCAN", "starting_structure": "a measured one from the Crystallography Open Database"}, "values": {"mean_charges_e": {"Sb": 2.13, "H": -0.57, "P": 3.67, "O": -1.51}, "charges_of_unlike_sites_e": {"O1": -1.48, "O2": -1.51, "O3": -1.52, "O4": -1.53, "O5": -1.52, "O6": -1.47, "O7": -1.48, "O8": -1.52, "O9": -1.52}, "mean_basin_volumes_Å3": {"Sb": 20.0, "H": 10.3, "P": 3.7, "O": 16.3}}, "ground_state": {"method": "r²SCAN", "program": "our DFT code", "energy_above_hull_meV_per_atom": 48, "magnetic_order": "none"}, "notes_on_the_results": {"notes": ["The basins leave out 6% of the cell, where the density is under 0.001 electrons per bohr³."]}, "run_times": {"this_property": ["Our DFT code, r²SCAN single point with Bader charges (34 atoms, 100 k-points): 27 s on 16 vCPUs (AMD EPYC)."]}}